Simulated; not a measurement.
{"formula": "Pt2ZrAl", "space_group": "Pnma", "property": "Bader charges", "method": {"name": "r²SCAN, with Bader's analysis of the density", "program": "our DFT code", "known_error": "In our tests on over 100 crystals, our DFT code's and VASP's mean charges of an element differed by 0.01 e in the median, and by about 0.3 e at most, in perchlorates, where our DFT code's match a calculation with all the electrons."}, "notes": ["A Bader charge is not an oxidation state: in a salt it's usually smaller, and in an alloy it also counts how the atoms share the space.", "Our own script averages the atoms' charges, and gives any maximum of the density on a bond between two like atoms of a non-metal or metalloid to those atoms.", "Electrons between the atoms, as in an electride, count as an atom's unless the density has a maximum there.", "The values leave out spin–orbit coupling."], "values": {"mean_charges_e": {"Pt": -1.92, "Zr": 1.83, "Al": 2.0}, "mean_basin_volumes_Å3": {"Pt": 24.1, "Zr": 13.6, "Al": 5.5}}, "structure": {"cell": {"a": 7.075, "b": 6.995, "c": 5.429}, "sites": [["Pt", "8d", 0.194, 0.0487, 0.0806], ["Zr", "4c", 0.0393, 0.25, 0.6497], ["Al", "4c", 0.3958, 0.25, 0.3527]], "relaxed_in": "r²SCAN", "starting_structure": "a calculated one from the Alexandria database"}, "ground_state": {"method": "r²SCAN", "program": "our DFT code", "energy_above_hull_meV_per_atom": 102, "magnetic_order": "none"}, "notes_on_the_results": {"notes": ["The remaining notes are on the crystal's structure and ground state.", "The crystal lies 102 meV per atom above another structure of this formula, one from our own calculations in space group P6_3/mmc."]}, "run_times": {"this_property": ["Our DFT code, r²SCAN single point with Bader charges (16 atoms, 350 k-points): 27 s on 16 vCPUs (Intel Xeon)."]}}